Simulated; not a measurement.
{"formula": "VCuZn", "space_group": "Cmme", "property": "magnetic ground state among collinear orders", "method": {"name": "r²SCAN", "program": "dft", "known_error": "On metals of V to Ni other than oxides and halides in our tests, it told rightly whether a magnet has a net moment or is an antiferromagnet in 82 of 96, made strong magnets' net moments 14% too large on average, and gave moments to 13 of 22 that have no magnetic order. Its competing phases and elements may have used any of our builds. Put on one zero, their energies agreed within 0.13 meV per atom in nine of ten, but about one magnetic run in fifty ended in another state."}, "structure": {"cell": {"a": 3.228, "b": 3.899, "c": 12.196}, "sites": [["V", "4g", 0, 0.25, 0.0837], ["Cu", "4g", 0, 0.25, 0.7494], ["Zn", "4g", 0, 0.25, 0.411]], "relaxed_in": "r²SCAN", "starting_structure": "a calculated one from the Alexandria database"}, "values": {"magnetic_order": "none", "kind_of_order_is_decided_in_this_method": true, "net_moment_μB_per_formula_unit": 0.0}, "ground_state": {"method": "r²SCAN", "program": "dft", "energy_above_hull_meV_per_atom": 67}, "notes_on_the_results": {"notes": ["No lower state came from starting with parallel or opposed spins."]}}